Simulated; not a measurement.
{"formula": "Cs2NiBrCl6", "space_group": "I4/mmm", "property": "orbital make-up of the electronic states", "method": {"name": "r²SCAN+U+rVV10 (U = 2.4 eV on Ni), with Löwdin's projections of the states", "program": "our DFT code", "known_error": "In our tests on eleven compounds of Cr to Ni, VASP's U, which acts on other orbitals than our DFT code's, gave the d states 1 to 9 points more of the valence edge, in one made the lowest empty state another band's, and moved the d states' centre up by up to 0.4 eV and the anion's p down by up to 0.6 in the five where those were compared, while another choice of orbitals often changes a share by 10 to 60% of itself."}, "notes": ["Our DFT code projects the states on free atoms' orbitals, made orthogonal by Löwdin's method, and our own script averages over energy, so counts and shares are approximate.", "A shell's centre is the mean energy of the middle 80% of its filled states, over all its element's atoms, and its marks are the means around their 10% and 90% points. Its count includes its share of the bonds, so a formally empty shell has one too.", "Energies are from the valence-band top, and states are counted down to −12 eV, or −17 for Cs 5p, Br 4p and Cl 3p. A shell may have gaps between its marks, so its centre is a mean and needn't be a level. Weight in a distant band can pull a mark far out, and the centre too.", "The U lowers the filled states of the shell that it acts on and raises the empty ones, so these figures depend on its size.", "The shares of the highest filled and the lowest empty state are means over any states that are degenerate with them. Those within 0.3 eV can differ, since a flatter band nearby can outweigh that state.", "The rest of the states lies in shells that aren't named, such as most elements' outer s, or in no orbital, as between the atoms. Most metals' empty p shells aren't projected on, so their neighbours' counts and shares take in part of that weight.", "The empty d shell of Cs isn't projected on, so the other atoms' shares take in part of that weight.", "These states are calculated without spin–orbit coupling, which would split Br 4p and Cs 5p.", "The remaining notes are on the crystal's structure and ground state.", "In our tests on five chlorides and bromides, the gap in r²SCAN with a U was up to 1.5 eV too narrow.", "r²SCAN+U+rVV10 can choose the wrong magnetic order, or give one to a crystal that really has none."], "structure": {"cell": {"a": 7.615, "c": 10.08}, "sites": [["Cs", "4d", 0, 0.5, 0.25], ["Ni", "2a", 0, 0, 0], ["Br", "2b", 0, 0, 0.5], ["Cl", "4e", 0, 0, 0.2641], ["Cl", "8h", 0.2066, 0.2066, 0]], "relaxed_in": "r²SCAN+U+rVV10 (U = 2.4 eV on Ni)", "starting_structure": "a calculated one from the Alexandria database"}, "values": {"filled_shells": {"Cs 5p": {"electrons_per_atom": 6.0, "centre_eV": -6.48, "lower_mark_eV": -6.6, "upper_mark_eV": -6.3}, "Ni 3d": {"electrons_per_atom": 8.2, "centre_eV": -3.7, "lower_mark_eV": -5.0, "upper_mark_eV": -1.5}, "Br 4p": {"electrons_per_atom": 4.8, "centre_eV": -2.39, "lower_mark_eV": null, "upper_mark_eV": -0.2}, "Cl 3p": {"electrons_per_atom": 5.5, "centre_eV": -1.89, "lower_mark_eV": -4.3, "upper_mark_eV": -0.6}}, "shares_within_0.3_eV_of_the_valence_band_top_percent": {"Cl 3p": 56, "Br 4p": 41, "Ni 3d": 1, "the rest": 2}, "shares_within_0.3_eV_of_the_conduction_band_bottom_percent": {"Cl 3p": 68, "Ni 3d": 21, "Br 4p": 9, "the rest": 2}, "shares_of_the_highest_filled_state_percent": {"Cl 3p": 53, "Br 4p": 45, "the rest": 2}, "shares_of_the_lowest_empty_state_percent": {"Cl 3p": 72, "Ni 3d": 26, "the rest": 3}}, "ground_state": {"method": "r²SCAN+U+rVV10", "program": "our DFT code", "energy_above_hull_meV_per_atom": 89, "magnetic_order": "antiferromagnetic"}, "notes_on_the_results": {"notes": ["Part of Br 4p lies far down, among the s bands, which pull its lower mark down to −6.2 eV, so that isn't given as a value.", "The highest energy at which Cs 5p holds most of the states is −6.36 eV, and the next band begins 0.40 eV above that.", "The remaining notes are on the crystal's structure and ground state.", "The crystal's relaxation began in space group Pmmn with 20 atoms in the primitive cell, and ended within 0.03 Å of the higher symmetry of space group I4/mmm."]}, "run_times": {"this_property": ["Our DFT code, r²SCAN+U+rVV10 single point with density of states (20 atoms, 48 k-points, 384-point k-mesh for the density of states, spin-polarised): 5.0 min on 16 vCPUs (Intel Xeon)."]}}